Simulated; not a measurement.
{"material": "amorphous Sn₀.₇La₀.₃O₁.₈₅ on InAs", "family": "amorphous insulators on silicon, germanium and other cubic channels", "design": {"channel": "InAs", "host": "Sn", "guest": "La", "share": 0.3, "nitrogen": 0}, "what": "one periodic stack of amorphous Sn₀.₇La₀.₃O₁.₈₅ and InAs(001), with two interfaces", "formula": "In48La16Sn38As40O112", "method": "A stack is periodic, with two abrupt interfaces on InAs(001), and has no native oxide, interlayer, hydrogen or fixed charge. Both of the channel's faces end in In. The insulator has just enough extra anions to take the electrons of the faces' cut bonds. The insulator was melted and quenched between the faces by the learned potential PET-MAD, with every mass set to 25 u, under restraints that keep the channel whole, its back bonds free of anions, the anions apart and the film unpolarised. Then r²SCAN relaxed it for up to about eight steps at one k-point, with the channel's inner planes held, and lined up the two sides by the potentials at their atoms. The insulator's edges are medians over 6 cells of the glass alone, which PET-MAD quenched and r²SCAN relaxed. They are from PBE0 with 1/ε∞ of exact exchange, in one snapshot of PET-MAD's zero-point and 300 K vibrations. The channel's edges are HSE06's at r²SCAN's lattice, with the valence edge raised as spin–orbit coupling raises r²SCAN's. The code is our DFT code, but for the channel's lattice and spin–orbit shift and the glass's ε∞, which are VASP's.", "check_against_measurements": {"summary": "This method failed its check, against internal photoemission from one group on 12 channels and photoemission from seven groups on silicon. Between channels, a change in the insulator's conduction edge over the channel's valence edge was 0.68 eV off (root mean square), where 0.5 was allowed and predicting no change gives 0.70. A change of insulator was 0.69 eV off for electrons, against 0.64, and 0.87 for holes, against 0.92. Without silica, both were about twice as far off as predicting no change. Against internal photoemission, the conduction edges of insulators other than silica lay 0.5 eV too low on silicon, on average, and 0.5 eV too high on germanium. Barriers for holes were 0.7 eV too high on average, and Al₂O₃'s and HfO₂'s on silicon 0.9 to 2.3 eV too high. Nine of the alloy channels weren't compared, SiGe among them. The channel's gap, which the barrier for electrons subtracts, is unchecked, as are the density, the permittivity and the bonds.", "properties": {}}, "caveats": ["The potential feels no long-range field, and it sets where the ions near the interface end up, and so the interface's dipole. Melting eight pairs again in r²SCAN moved their mean barriers by up to 0.7 eV, and the standard errors leave that out.", "A stack has a gap if r²SCAN gives it over 0.3 eV at its one k-point. The others are averaged in, and the mean is unsound if they are the majority.", "By our own rule, a cell is partly crystallised if its cations' strongest Bragg peak is over half a perfect crystal's. Glassy ones have 0.15 to 0.4 of it, and some lie between.", "The hybrid's gaps of these glasses can miss those of real films by about 2 eV either way. Silica's is 9.9 eV against a measured 8.9 (Afanas'ev and Stesmans, 2000)."], "this_stack": {"electron_barrier_ev": 0.48, "hole_barrier_ev": 3.132, "r2scan_gap_at_one_k_point_ev": 0.663}, "mean_of_all_stacks": {"electron_barrier_ev": 0.763, "hole_barrier_ev": 2.848, "percent_with_a_gap": 70.0}, "partly_crystallised": false, "strongest_bragg_peak_of_the_cations": 0.2, "mean_atom_of_the_channel_faces": {"bonds_to_insulator_anions": 2.625, "bonds_to_insulator_cations": 0.125, "bonds_along_the_face": 0.0, "share_with_under_four_bonds": 0.0}, "largest_force_left_ev_angstrom": 0.086, "quench_ps": 14.1, "structure_from_learned_potential": {"lattice_angstrom": [[12.219, 0.0, 0.0], [0.0, 12.219, 0.0], [0.0, 0.0, 33.495]], "sites_fractional": [["In", 0.997, 0.0019, 0.4513], ["In", 0.2226, 0.2162, 0.4606], ["In", 0.9812, 0.4796, 0.4485], ["In", 0.287, 0.7593, 0.448], ["In", 0.5152, 0.0047, 0.4472], ["In", 0.7632, 0.2653, 0.4627], ["In", 0.5241, 0.5056, 0.4685], ["In", 0.7607, 0.7443, 0.4641], ["As", 0.1265, 0.3607, 0.4096], ["As", 0.3712, 0.1283, 0.4116], ["As", 0.1317, 0.8734, 0.4105], ["As", 0.3957, 0.6116, 0.4103], ["As", 0.6271, 0.3778, 0.4146], ["As", 0.8758, 0.1372, 0.4103], ["As", 0.6419, 0.866, 0.4108], ["As", 0.8765, 0.6306, 0.4102], ["In", 0.9997, 0.2486, 0.3625], ["In", 0.2505, 0.0009, 0.3646], ["In", 0.0041, 0.7525, 0.3647], ["In", 0.2531, 0.4991, 0.3661], ["In", 0.5033, 0.2563, 0.3669], ["In", 0.7553, 0.0038, 0.3659], ["In", 0.5053, 0.7502, 0.3652], ["In", 0.7471, 0.5005, 0.3664], ["As", 0.125, 0.125, 0.3192], ["As", 0.375, 0.375, 0.3192], ["As", 0.125, 0.625, 0.3192], ["As", 0.375, 0.875, 0.3192], ["As", 0.625, 0.125, 0.3192], ["As", 0.875, 0.375, 0.3192], ["As", 0.625, 0.625, 0.3192], ["As", 0.875, 0.875, 0.3192], ["In", 0.0, 0.0, 0.2736], ["In", 0.25, 0.25, 0.2736], ["In", 0.0, 0.5, 0.2736], ["In", 0.25, 0.75, 0.2736], ["In", 0.5, 0.0, 0.2736], ["In", 0.75, 0.25, 0.2736], ["In", 0.5, 0.5, 0.2736], ["In", 0.75, 0.75, 0.2736], ["As", 0.125, 0.375, 0.228], ["As", 0.375, 0.125, 0.228], ["As", 0.125, 0.875, 0.228], ["As", 0.375, 0.625, 0.228], ["As", 0.625, 0.375, 0.228], ["As", 0.875, 0.125, 0.228], ["As", 0.625, 0.875, 0.228], ["As", 0.875, 0.625, 0.228], ["In", 0.0, 0.25, 0.1824], ["In", 0.25, 0.0, 0.1824], ["In", 0.0, 0.75, 0.1824], ["In", 0.25, 0.5, 0.1824], ["In", 0.5, 0.25, 0.1824], ["In", 0.75, 0.0, 0.1824], ["In", 0.5, 0.75, 0.1824], ["In", 0.75, 0.5, 0.1824], ["As", 0.125, 0.125, 0.1368], ["As", 0.375, 0.375, 0.1368], ["As", 0.125, 0.625, 0.1368], ["As", 0.375, 0.875, 0.1368], ["As", 0.625, 0.125, 0.1368], ["As", 0.875, 0.375, 0.1368], ["As", 0.625, 0.625, 0.1368], ["As", 0.875, 0.875, 0.1368], ["In", 0.0025, 0.9958, 0.0917], ["In", 0.2615, 0.2405, 0.092], ["In", 0.9943, 0.5041, 0.0942], ["In", 0.2526, 0.7497, 0.0906], ["In", 0.5005, 0.9994, 0.0884], ["In", 0.7419, 0.2562, 0.0882], ["In", 0.5072, 0.4906, 0.0881], ["In", 0.7435, 0.7555, 0.0913], ["As", 0.1204, 0.3685, 0.0551], ["As", 0.3827, 0.1279, 0.0408], ["As", 0.1221, 0.868, 0.0455], ["As", 0.3804, 0.622, 0.0432], ["As", 0.6315, 0.3816, 0.0355], ["As", 0.8707, 0.1173, 0.0481], ["As", 0.6207, 0.869, 0.0397], ["As", 0.8633, 0.6193, 0.0506], ["In", 0.9984, 0.2543, 0.007], ["In", 0.2383, 0.0055, 0.9999], ["In", 0.9811, 0.7349, 0.0018], ["In", 0.222, 0.5059, 0.0098], ["In", 0.5245, 0.2331, 0.9876], ["In", 0.7738, 0.976, 0.9977], ["In", 0.5295, 0.7113, 0.9925], ["In", 0.7742, 0.5262, 0.9855], ["O", 0.8653, 0.3956, 0.4849], ["Sn", 0.5508, 0.3097, 0.5619], ["O", 0.6709, 0.79, 0.649], ["O", 0.2175, 0.2937, 0.8879], ["Sn", 0.2155, 0.5497, 0.8338], ["O", 0.5013, 0.686, 0.7396], ["La", 0.9949, 0.3187, 0.5356], ["O", 0.7971, 0.1847, 0.8903], ["O", 0.8818, 0.819, 0.6857], ["O", 0.3864, 0.5237, 0.5104], ["O", 0.481, 0.391, 0.7508], ["O", 0.8123, 0.1839, 0.5195], ["Sn", 0.4954, 0.127, 0.8208], ["Sn", 0.2112, 0.764, 0.5437], ["O", 0.7351, 0.4338, 0.9285], ["O", 0.0853, 0.1469, 0.6865], ["O", 0.9002, 0.8725, 0.974], ["O", 0.6772, 0.9971, 0.6285], ["Sn", 0.457, 0.687, 0.8855], ["Sn", 0.8581, 0.471, 0.7243], ["O", 0.6314, 0.1986, 0.7857], ["Sn", 0.1753, 0.5053, 0.7214], ["La", 0.4157, 0.3976, 0.8836], ["La", 0.002, 0.4444, 0.6311], ["Sn", 0.653, 0.8453, 0.5935], ["La", 0.7612, 0.5456, 0.5389], ["Sn", 0.5808, 0.8703, 0.8396], ["La", 0.4962, 0.0901, 0.6267], ["O", 0.8524, 0.0494, 0.6716], ["O", 0.4161, 0.392, 0.5846], ["O", 0.5147, 0.0891, 0.9462], ["Sn", 0.2982, 0.8597, 0.8235], ["Sn", 0.6526, 0.1065, 0.9123], ["Sn", 0.0514, 0.305, 0.8572], ["O", 0.5988, 0.4098, 0.5187], ["O", 0.7208, 0.8981, 0.7346], ["Sn", 0.1274, 0.1676, 0.6295], ["Sn", 0.9822, 0.784, 0.641], ["O", 0.3423, 0.8484, 0.8875], ["O", 0.6434, 0.1053, 0.7145], ["Sn", 0.7076, 0.505, 0.8762], ["O", 0.3559, 0.0037, 0.6544], ["O", 0.4287, 0.1886, 0.5644], ["O", 0.3799, 0.7472, 0.5461], ["O", 0.5928, 0.7813, 0.8905], ["O", 0.5562, 0.488, 0.6731], ["O", 0.4201, 0.1859, 0.7646], ["O", 0.8878, 0.8331, 0.5973], ["Sn", 0.4088, 0.9837, 0.9186], ["O", 0.7454, 0.9454, 0.5528], ["La", 0.7939, 0.7379, 0.7688], ["O", 0.9315, 0.2474, 0.8192], ["La", 0.0623, 0.2495, 0.748], ["O", 0.4946, 0.2503, 0.6722], ["La", 0.3731, 0.4055, 0.6587], ["O", 0.9921, 0.2463, 0.611], ["O", 0.3044, 0.8414, 0.7636], ["O", 0.9727, 0.6833, 0.8238], ["O", 0.3423, 0.0306, 0.8286], ["O", 0.3388, 0.5513, 0.7195], ["O", 0.0803, 0.1342, 0.868], ["O", 0.9291, 0.1739, 0.9577], ["O", 0.1451, 0.9114, 0.8399], ["O", 0.1314, 0.5253, 0.7809], ["O", 0.0508, 0.6407, 0.6356], ["O", 0.2091, 0.6104, 0.5685], ["Sn", 0.7453, 0.9137, 0.6758], ["O", 0.6822, 0.2203, 0.9564], ["O", 0.9074, 0.448, 0.5719], ["Sn", 0.056, 0.6848, 0.7723], ["Sn", 0.5473, 0.2431, 0.7298], ["O", 0.1952, 0.7911, 0.6041], ["Sn", 0.3334, 0.3231, 0.7813], ["O", 0.3658, 0.9122, 0.9693], ["O", 0.3395, 0.4507, 0.8179], ["O", 0.1539, 0.1595, 0.9783], ["O", 0.1239, 0.6301, 0.9838], ["O", 0.8801, 0.308, 0.7322], ["Sn", 0.8292, 0.2927, 0.9366], ["O", 0.1889, 0.4101, 0.9582], ["O", 0.108, 0.6931, 0.9032], ["O", 0.2742, 0.32, 0.5059], ["O", 0.2041, 0.6737, 0.4934], ["O", 0.5515, 0.9821, 0.5085], ["Sn", 0.1248, 0.0208, 0.5457], ["O", 0.4039, 0.3077, 0.9476], ["O", 0.2661, 0.2538, 0.6276], ["O", 0.5053, 0.918, 0.5843], ["Sn", 0.9025, 0.8695, 0.5375], ["O", 0.7248, 0.3934, 0.8345], ["La", 0.8314, 0.1123, 0.6007], ["O", 0.841, 0.7206, 0.5198], ["O", 0.6544, 0.6122, 0.4841], ["O", 0.8994, 0.3898, 0.9801], ["O", 0.9764, 0.8325, 0.7662], ["O", 0.0955, 0.8715, 0.6703], ["O", 0.7119, 0.5514, 0.744], ["O", 0.6375, 0.6965, 0.5698], ["Sn", 0.7557, 0.2343, 0.8335], ["O", 0.0774, 0.4702, 0.4993], ["O", 0.4497, 0.7701, 0.8284], ["O", 0.6408, 0.1684, 0.5715], ["O", 0.0744, 0.8567, 0.5328], ["O", 0.9612, 0.0266, 0.5554], ["O", 0.2691, 0.9352, 0.5427], ["O", 0.6813, 0.3294, 0.7123], ["O", 0.3873, 0.2438, 0.8385], ["O", 0.2982, 0.1047, 0.9101], ["Sn", 0.3381, 0.7167, 0.7277], ["Sn", 0.4279, 0.8967, 0.5313], ["Sn", 0.2252, 0.6397, 0.6306], ["O", 0.5534, 0.9877, 0.7949], ["O", 0.1948, 0.7106, 0.8204], ["Sn", 0.6808, 0.3906, 0.6545], ["O", 0.5327, 0.9999, 0.8751], ["O", 0.1582, 0.1765, 0.5623], ["O", 0.7241, 0.8473, 0.8169], ["O", 0.1443, 0.0119, 0.6104], ["Sn", 0.2438, 0.1477, 0.854], ["O", 0.6381, 0.1377, 0.4683], ["O", 0.1459, 0.9247, 0.9528], ["Sn", 0.2247, 0.5029, 0.5204], ["O", 0.5459, 0.5395, 0.8771], ["O", 0.9427, 0.8872, 0.88], ["Sn", 0.2893, 0.2831, 0.5661], ["O", 0.2393, 0.3492, 0.7325], ["O", 0.3, 0.7603, 0.6708], ["O", 0.769, 0.0697, 0.8233], ["O", 0.5964, 0.2011, 0.864], ["O", 0.6427, 0.4136, 0.5974], ["La", 0.9991, 0.0123, 0.9326], ["O", 0.4247, 0.683, 0.9439], ["O", 0.1601, 0.6759, 0.7259], ["O", 0.6714, 0.6576, 0.9659], ["O", 0.027, 0.4394, 0.7075], ["O", 0.1837, 0.2589, 0.8099], ["O", 0.17, 0.4005, 0.5681], ["Sn", 0.2392, 0.9039, 0.6444], ["O", 0.8481, 0.0937, 0.7493], ["La", 0.0018, 0.9751, 0.7179], ["O", 0.3767, 0.5832, 0.6269], ["Sn", 0.7915, 0.1903, 0.703], ["La", 0.7831, 0.7711, 0.9195], ["O", 0.8972, 0.6373, 0.9547], ["O", 0.7625, 0.2462, 0.6466], ["O", 0.1919, 0.4943, 0.6594], ["La", 0.0321, 0.521, 0.9295], ["O", 0.9233, 0.6073, 0.7465], ["O", 0.3935, 0.8779, 0.4722], ["Sn", 0.2471, 0.2577, 0.9459], ["Sn", 0.0554, 0.7824, 0.8592], ["La", 0.4737, 0.5902, 0.5703], ["O", 0.8755, 0.9116, 0.4801], ["O", 0.1136, 0.0921, 0.4877], ["Sn", 0.7001, 0.034, 0.7691], ["Sn", 0.5504, 0.5342, 0.7303], ["O", 0.8219, 0.4739, 0.6653], ["O", 0.3244, 0.5825, 0.8794], ["O", 0.7385, 0.9804, 0.9348], ["O", 0.0996, 0.4663, 0.8612], ["O", 0.9525, 0.3552, 0.9007], ["Sn", 0.6827, 0.0788, 0.521], ["La", 0.2413, 0.7608, 0.9489], ["O", 0.7897, 0.6363, 0.8711], ["O", 0.0701, 0.0746, 0.7707], ["La", 0.9642, 0.0293, 0.8213]]}, "structure_after_r2scan": {"lattice_angstrom": [[12.219, 0.0, 0.0], [0.0, 12.219, 0.0], [0.0, 0.0, 33.495]], "sites_fractional": [["In", 0.0003, 0.0015, 0.4511], ["In", 0.2218, 0.221, 0.462], ["In", 0.9811, 0.4809, 0.4468], ["In", 0.2863, 0.7602, 0.449], ["In", 0.51, 0.0074, 0.448], ["In", 0.7681, 0.2579, 0.4596], ["In", 0.5202, 0.5104, 0.4696], ["In", 0.7581, 0.7479, 0.4643], ["As", 0.1292, 0.3635, 0.4099], ["As", 0.3688, 0.1323, 0.4123], ["As", 0.1329, 0.873, 0.4107], ["As", 0.395, 0.6129, 0.4111], ["As", 0.6255, 0.3781, 0.4165], ["As", 0.8806, 0.1333, 0.4088], ["As", 0.6378, 0.8682, 0.4124], ["As", 0.8739, 0.6333, 0.4106], ["In", 0.0027, 0.251, 0.3624], ["In", 0.2511, 0.0022, 0.3649], ["In", 0.0038, 0.7524, 0.3649], ["In", 0.2542, 0.501, 0.3661], ["In", 0.5041, 0.2576, 0.3674], ["In", 0.7533, 0.0018, 0.3662], ["In", 0.505, 0.7507, 0.3655], ["In", 0.7459, 0.5, 0.3672], ["As", 0.125, 0.125, 0.3192], ["As", 0.375, 0.375, 0.3192], ["As", 0.125, 0.625, 0.3192], ["As", 0.375, 0.875, 0.3192], ["As", 0.625, 0.125, 0.3192], ["As", 0.875, 0.375, 0.3192], ["As", 0.625, 0.625, 0.3192], ["As", 0.875, 0.875, 0.3192], ["In", 0.0, 0.0, 0.2736], ["In", 0.25, 0.25, 0.2736], ["In", 0.0, 0.5, 0.2736], ["In", 0.25, 0.75, 0.2736], ["In", 0.5, 0.0, 0.2736], ["In", 0.75, 0.25, 0.2736], ["In", 0.5, 0.5, 0.2736], ["In", 0.75, 0.75, 0.2736], ["As", 0.125, 0.375, 0.228], ["As", 0.375, 0.125, 0.228], ["As", 0.125, 0.875, 0.228], ["As", 0.375, 0.625, 0.228], ["As", 0.625, 0.375, 0.228], ["As", 0.875, 0.125, 0.228], ["As", 0.625, 0.875, 0.228], ["As", 0.875, 0.625, 0.228], ["In", 0.0, 0.25, 0.1824], ["In", 0.25, 0.0, 0.1824], ["In", 0.0, 0.75, 0.1824], ["In", 0.25, 0.5, 0.1824], ["In", 0.5, 0.25, 0.1824], ["In", 0.75, 0.0, 0.1824], ["In", 0.5, 0.75, 0.1824], ["In", 0.75, 0.5, 0.1824], ["As", 0.125, 0.125, 0.1368], ["As", 0.375, 0.375, 0.1368], ["As", 0.125, 0.625, 0.1368], ["As", 0.375, 0.875, 0.1368], ["As", 0.625, 0.125, 0.1368], ["As", 0.875, 0.375, 0.1368], ["As", 0.625, 0.625, 0.1368], ["As", 0.875, 0.875, 0.1368], ["In", 0.9991, 0.9994, 0.0919], ["In", 0.2564, 0.2458, 0.0917], ["In", 0.9908, 0.5078, 0.094], ["In", 0.2498, 0.7526, 0.0903], ["In", 0.4953, 0.0044, 0.0883], ["In", 0.7388, 0.2599, 0.0883], ["In", 0.5046, 0.4936, 0.0884], ["In", 0.7399, 0.7593, 0.0909], ["As", 0.1157, 0.3734, 0.0539], ["As", 0.3768, 0.1341, 0.0403], ["As", 0.1172, 0.8712, 0.0451], ["As", 0.3786, 0.6254, 0.0428], ["As", 0.6297, 0.3884, 0.0353], ["As", 0.8679, 0.1224, 0.0478], ["As", 0.6168, 0.8756, 0.0393], ["As", 0.8603, 0.6245, 0.0495], ["In", 0.991, 0.2612, 0.006], ["In", 0.2299, 0.013, 0.0005], ["In", 0.9749, 0.7439, 0.0007], ["In", 0.2177, 0.5133, 0.0098], ["In", 0.5171, 0.2433, 0.9884], ["In", 0.7676, 0.9857, 0.9976], ["In", 0.5232, 0.7215, 0.9922], ["In", 0.7696, 0.5378, 0.9843], ["O", 0.8708, 0.3864, 0.481], ["Sn", 0.5383, 0.3187, 0.5649], ["O", 0.6689, 0.7858, 0.6468], ["O", 0.2059, 0.3006, 0.888], ["Sn", 0.2057, 0.5614, 0.8336], ["O", 0.4876, 0.6923, 0.7422], ["La", 0.9839, 0.3238, 0.5352], ["O", 0.7883, 0.1988, 0.8888], ["O", 0.8844, 0.8228, 0.6834], ["O", 0.3753, 0.5324, 0.5105], ["O", 0.4684, 0.4015, 0.7514], ["O", 0.8027, 0.1919, 0.5219], ["Sn", 0.4873, 0.1422, 0.8216], ["Sn", 0.2022, 0.773, 0.544], ["O", 0.7346, 0.4515, 0.9254], ["O", 0.0748, 0.1485, 0.6871], ["O", 0.8904, 0.8808, 0.9726], ["O", 0.671, 0.9961, 0.6302], ["Sn", 0.4463, 0.7004, 0.885], ["Sn", 0.846, 0.4711, 0.7256], ["O", 0.6099, 0.2275, 0.7902], ["Sn", 0.162, 0.5148, 0.7214], ["La", 0.4034, 0.4086, 0.8846], ["La", 0.9882, 0.4525, 0.6312], ["Sn", 0.6448, 0.8508, 0.5933], ["La", 0.7501, 0.5585, 0.5414], ["Sn", 0.5644, 0.8866, 0.8398], ["La", 0.4941, 0.0956, 0.6282], ["O", 0.8425, 0.0492, 0.6745], ["O", 0.4027, 0.4022, 0.5869], ["O", 0.5097, 0.0974, 0.9474], ["Sn", 0.2873, 0.8725, 0.8234], ["Sn", 0.6453, 0.121, 0.9128], ["Sn", 0.0432, 0.314, 0.8563], ["O", 0.5832, 0.4268, 0.524], ["O", 0.7108, 0.8873, 0.734], ["Sn", 0.1154, 0.1743, 0.6304], ["Sn", 0.984, 0.7972, 0.6384], ["O", 0.3356, 0.8593, 0.8871], ["O", 0.6343, 0.1107, 0.7218], ["Sn", 0.6953, 0.5203, 0.8742], ["O", 0.3507, 0.0129, 0.6553], ["O", 0.4174, 0.1984, 0.569], ["O", 0.3695, 0.758, 0.5479], ["O", 0.583, 0.7964, 0.8895], ["O", 0.5481, 0.4957, 0.6765], ["O", 0.4065, 0.1961, 0.7642], ["O", 0.8824, 0.8472, 0.5973], ["Sn", 0.4012, 0.9951, 0.9197], ["O", 0.7333, 0.9518, 0.5516], ["La", 0.7845, 0.7169, 0.7871], ["O", 0.9216, 0.2586, 0.819], ["La", 0.0582, 0.2532, 0.7466], ["O", 0.5026, 0.2645, 0.673], ["La", 0.3636, 0.4152, 0.6606], ["O", 0.9786, 0.253, 0.6131], ["O", 0.2948, 0.851, 0.7638], ["O", 0.9647, 0.6836, 0.8261], ["O", 0.3307, 0.0414, 0.8279], ["O", 0.324, 0.5611, 0.7206], ["O", 0.0698, 0.1427, 0.8677], ["O", 0.92, 0.1829, 0.9563], ["O", 0.1354, 0.9224, 0.8408], ["O", 0.1214, 0.5351, 0.7812], ["O", 0.0428, 0.6494, 0.6348], ["O", 0.2026, 0.6196, 0.5692], ["Sn", 0.7424, 0.905, 0.6761], ["O", 0.6755, 0.2366, 0.9555], ["O", 0.8957, 0.4554, 0.572], ["Sn", 0.0433, 0.6902, 0.7726], ["Sn", 0.5405, 0.2525, 0.7334], ["O", 0.1851, 0.8003, 0.6049], ["Sn", 0.3231, 0.3338, 0.7814], ["O", 0.3582, 0.9211, 0.9694], ["O", 0.3281, 0.4613, 0.8179], ["O", 0.1452, 0.1679, 0.9778], ["O", 0.1186, 0.6376, 0.9835], ["O", 0.8748, 0.3061, 0.7326], ["Sn", 0.8233, 0.3046, 0.9352], ["O", 0.1865, 0.42, 0.9573], ["O", 0.1006, 0.704, 0.9026], ["O", 0.2672, 0.3253, 0.5083], ["O", 0.1955, 0.6818, 0.4942], ["O", 0.5259, 0.014, 0.5115], ["Sn", 0.1168, 0.0299, 0.5463], ["O", 0.3959, 0.3139, 0.9473], ["O", 0.2508, 0.2654, 0.6302], ["O", 0.4974, 0.923, 0.5856], ["Sn", 0.8943, 0.8804, 0.5373], ["O", 0.7215, 0.4095, 0.8334], ["La", 0.8211, 0.1182, 0.6022], ["O", 0.8317, 0.7307, 0.5218], ["O", 0.6535, 0.6144, 0.4841], ["O", 0.8925, 0.3999, 0.9791], ["O", 0.9637, 0.8367, 0.7709], ["O", 0.0925, 0.882, 0.6709], ["O", 0.7012, 0.5532, 0.7489], ["O", 0.6247, 0.7041, 0.5685], ["Sn", 0.74, 0.2486, 0.8328], ["O", 0.0694, 0.4775, 0.4997], ["O", 0.4399, 0.7811, 0.8277], ["O", 0.6299, 0.1761, 0.5726], ["O", 0.0655, 0.8648, 0.5343], ["O", 0.9533, 0.0368, 0.5561], ["O", 0.2606, 0.9447, 0.5428], ["O", 0.6771, 0.3342, 0.7174], ["O", 0.3762, 0.2551, 0.8388], ["O", 0.2909, 0.114, 0.9098], ["Sn", 0.3262, 0.7251, 0.7284], ["Sn", 0.4188, 0.9069, 0.5325], ["Sn", 0.216, 0.6468, 0.6307], ["O", 0.5378, 0.0018, 0.7949], ["O", 0.1841, 0.7216, 0.8199], ["Sn", 0.6632, 0.3846, 0.6588], ["O", 0.5207, 0.0148, 0.875], ["O", 0.1466, 0.186, 0.5639], ["O", 0.7073, 0.8759, 0.8134], ["O", 0.1392, 0.0199, 0.6108], ["Sn", 0.2338, 0.1565, 0.8541], ["O", 0.6447, 0.1302, 0.4655], ["O", 0.1381, 0.9341, 0.9521], ["Sn", 0.2147, 0.5107, 0.5213], ["O", 0.5341, 0.552, 0.8769], ["O", 0.9292, 0.893, 0.8788], ["Sn", 0.2772, 0.2928, 0.5686], ["O", 0.2292, 0.3595, 0.7326], ["O", 0.2925, 0.7693, 0.6716], ["O", 0.7496, 0.0848, 0.8233], ["O", 0.584, 0.2168, 0.8666], ["O", 0.63, 0.413, 0.6019], ["La", 0.9925, 0.0221, 0.9316], ["O", 0.4185, 0.6947, 0.9434], ["O", 0.1458, 0.6859, 0.7259], ["O", 0.6648, 0.6686, 0.9643], ["O", 0.0142, 0.447, 0.7085], ["O", 0.1741, 0.2679, 0.8097], ["O", 0.1578, 0.4103, 0.5693], ["Sn", 0.235, 0.9128, 0.6446], ["O", 0.8395, 0.0852, 0.7527], ["La", 0.9928, 0.974, 0.7198], ["O", 0.3674, 0.5915, 0.6289], ["Sn", 0.7823, 0.1858, 0.7067], ["La", 0.7741, 0.7847, 0.9193], ["O", 0.8895, 0.6487, 0.9508], ["O", 0.7466, 0.241, 0.6508], ["O", 0.18, 0.5028, 0.6601], ["La", 0.0287, 0.5288, 0.9295], ["O", 0.9086, 0.6079, 0.7502], ["O", 0.3946, 0.8775, 0.4736], ["Sn", 0.2388, 0.2657, 0.946], ["Sn", 0.0467, 0.7926, 0.8586], ["La", 0.46, 0.5979, 0.5705], ["O", 0.8745, 0.9165, 0.4796], ["O", 0.1108, 0.0962, 0.4886], ["Sn", 0.6934, 0.0154, 0.7709], ["Sn", 0.5417, 0.5436, 0.7327], ["O", 0.8067, 0.4714, 0.6676], ["O", 0.3145, 0.5958, 0.8788], ["O", 0.7304, 0.9923, 0.9341], ["O", 0.0916, 0.4756, 0.8608], ["O", 0.9489, 0.3644, 0.9006], ["Sn", 0.6722, 0.0889, 0.5216], ["La", 0.2331, 0.7693, 0.9486], ["O", 0.7568, 0.659, 0.8581], ["O", 0.0605, 0.0798, 0.7716], ["La", 0.9477, 0.0441, 0.8214]]}, "definitions": "The barrier for holes is the channel's valence edge less the insulator's, and that for electrons is the insulator's conduction edge less the channel's. By our own rule, the glass's valence edge passes over one filled level for every 20 anions, which in oxides usually puts it 0.2 to 0.7 eV under the highest, and with nitrogen can put it further. Its conduction edge passes over up to as many empty levels that are spread over fewer than ten atoms.", "run_times": ["r²SCAN and HSE06 on the channel's crystal in our DFT code (8 atoms): 52 s on 16 vCPUs (AMD EPYC).", "melt, quench and vibrations of the glass with PET-MAD, 6 runs (114 atoms): 973 to 2,774 s each on 4 vCPUs (AMD EPYC, Intel Xeon).", "r²SCAN relaxation of the glass in our DFT code, 6 runs (114 atoms): 178 to 932 s each on 16 vCPUs (AMD EPYC, Intel Xeon).", "levels of the glass in our DFT code, once with HSE06 and twice with dielectric-dependent PBE0, 6 runs (114 atoms): 423 to 770 s each on 16 vCPUs (AMD EPYC, Intel Xeon).", "melt and quench of the insulator on the channel with PET-MAD, 10 runs (254 atoms): 618 to 1,556 s each on 16 vCPUs (AMD EPYC, Intel Xeon).", "r²SCAN relaxation of the stack in our DFT code, 10 runs (254 atoms): 526 to 1,559 s each on 16 vCPUs (AMD EPYC, Intel Xeon)."]}